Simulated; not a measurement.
{"fragment": "Mo", "formula": "Mo", "face": "tetragonal MoSi₂(110)", "about": "Part of a network of reactions for the thermal atomic layer deposition of MoSi2 on itself. The slab was cut from the crystal at rev-vdW-DF2's lattice (a = 3.215, c = 7.867 Å), and is 6.8 Å thick, with its lowest 50% of atoms held and Mo and Si outermost. In rev-vdW-DF2 its surface energy is 8% above that of the lowest face that was tried, (112), at chemical potentials midway between those of the film's equilibria with its two neighbouring solids. In rev-vdW-DF2's tests of this slab with Cl, CO and an adatom, a finer k-mesh than the energies' moved an energy of adsorption by up to 0.005 eV (0.2%), a wider cell (where the site was the same) by 0.007 eV (0.3%), and more held layers by 0.04 eV (2.1%), where the percentages are of those energies' mean size. The film is taken to be this form of the crystal, though it may grow in another, or be amorphous.", "method": "Plane-wave PAW DFT. rev-vdW-DF2 made the structures and vibrations, from starts that learned potentials proposed, and r²SCAN+rVV10, optB88-vdW and RPBE are single points on those structures. optB88-vdW is close kin to rev-vdW-DF2, so their agreement shows little, and RPBE has no dispersion, so it binds large fragments too weakly. A star marks what is adsorbed. Each fragment is alone in its cell on a clean face, where a film that grows is crowded and rough. Energies are electronic, with no zero-point energy unless they say so. The slab is Mo28Si56, with its lowest 42 atoms held, in a cell of 1.25 nm² by 22.5 Å, with a dipole correction. Its k-mesh is 2×2 shifted for structures and 3×3 for energies, which are extrapolated from a Gaussian smearing of 0.2 eV. Each energy had a search for lower electronic states. rev-vdW-DF2's also tested for a magnet, and the other methods have spin only where it found one. Free molecules and solids were relaxed in rev-vdW-DF2 too, in cells and meshes of their own, and each method has one cutoff for them and the slab. Atoms count as bonded within 1.22 times the sum of their covalent radii plus 0.1 Å, and hollows of different stacking aren't told apart. Wavenumbers are with the slab held still, so by the reduced mass the stretch of a bond to one of its atoms is too low, by up to about half where that atom is much the lighter.", "search": "The learned potential PET-MAD relaxed 32 starts, which were made by docking it at random sites. Another learned potential relaxed 48 more starts. DFT relaxed 3 of the proposed structures.", "known_errors": ["Against 9 binding energies of H, O and small molecules on Ru, Rh and Ir, derived from measurements, the mean absolute error was 0.33 eV (29% of the mean size) in rev-vdW-DF2, 0.49 (43%) in r²SCAN+rVV10, 0.33 (29%) in optB88-vdW and 0.29 (25%) in RPBE. In rev-vdW-DF2, all of them were too strong. RPBE's error is mostly that of NH₃ and two alkanes, which it binds too weakly or not at all. In rev-vdW-DF2, 7 differences between them of over 0.2 eV (0.61 on average) were 25% off, and 100% had the right sign. So rev-vdW-DF2 missed our pass mark (0.2 eV and 25%, with differences under 50% off and 85% right in sign). Trends between faces are barely tested. No measured case had a halogen, a precursor or a large ligand, or was on Mo or a compound.", "A random 75 early fragments were searched again, about three times as hard and from another seed. In rev-vdW-DF2 that found a state over 0.1 eV lower (3% of a mean formation energy) in 6 of them, by at most 0.8 eV. The larger ones among them had had about 50 to 65 starts on PET-MAD, where later ones have 112."], "formation_energy_eV": {"reaction": "Mo(solid) → Mo*", "rev-vdW-DF2": 1.89, "r²SCAN+rVV10": 2.04, "optB88-vdW": 1.8, "RPBE": 1.8, "range": "0.24 eV, 13% of their mean size (0.24 eV without RPBE)", "signs": "agree"}, "in_rev-vdW-DF2": {"bonded": "Mo to 2 Mo and 2 Si", "bonds_to_the_slab_Å": {"Mo1–Si(s)": [2.33, 2.36], "Mo1–Mo(s)": [2.38, 3.35]}, "bader_charge_e": -0.1, "work_function_eV": {"clean": 4.45, "with_it": 4.14}, "d_band_centre_of_the_bonded_atoms_when_clean_eV": -0.11, "largest_move_of_a_slab_atom_Å": 0.28, "wavenumbers_cm-1": "119 155 237", "poses_and_their_eV_above_it_on_the_structures_mesh": [["Mo to 2 Mo and 2 Si", 0.0], ["Mo to 2 Mo and 2 Si", 0.02], ["Mo to 1 Mo and 2 Si", 0.13]], "structure_Å": "Mo1 0.00 0.00 1.68; Si(s) -1.20 1.36 0.17; Si(s) -0.24 -1.57 -0.03; Mo(s) -2.73 -0.82 -0.08; Mo(s) 1.48 0.67 -0.07"}, "run_times": ["a search for a fragment's poses with the learned potential PET-MAD (85 atoms): 69 s on 16 vCPUs (AMD EPYC).", "relaxations with a learned potential, and not DFT (85 atoms): 3 s on one shared H100.", "rev-vdW-DF2 relaxation of a slab, 4 runs (84 to 85 atoms): 23 to 220 s each on 16 vCPUs (AMD EPYC, Intel Xeon).", "rev-vdW-DF2 single point on a slab, with a search for lower electronic states, 3 runs (84 to 85 atoms): 35 to 324 s each on 16 vCPUs (AMD EPYC, Intel Xeon).", "r²SCAN+rVV10 single point on a slab, with a search for lower electronic states, 2 runs (84 to 85 atoms): 251 to 279 s each on 16 vCPUs (Intel Xeon).", "optB88-vdW single point on a slab, with a search for lower electronic states, 2 runs (84 to 85 atoms): 63 to 128 s each on 16 vCPUs (Intel Xeon).", "RPBE single point on a slab, with a search for lower electronic states, 2 runs (84 to 85 atoms): 101 to 108 s each on 16 vCPUs (Intel Xeon).", "rev-vdW-DF2 force constants of an adsorbate by finite differences in the DFT code (85 atoms): 228 s on 16 vCPUs (Intel Xeon)."]}